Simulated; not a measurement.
{"formula": "Na5ErMo4O16", "space_group": "I4_1/a", "property": "band gap", "method": {"name": "HSE06, without phonons or spin–orbit coupling", "program": "our DFT code"}, "notes": ["Real 4f levels can lie within the gap, and absorb light below it.", "The remaining notes are on the crystal's structure and ground state.", "Er is calculated as trivalent, with its 4f electrons held in the core, so their moment and levels are left out. Its PAW file is pslibrary's, regenerated with an added f projector that was set by agreement with VASP."], "structure": {"origin_choice": 2, "cell": {"a": 11.342, "c": 11.294}, "sites": [["Na", "4a", 0, 0.25, 0.125], ["Na", "16f", 0.12, 0.0455, 0.8444], ["Er", "4b", 0, 0.25, 0.625], ["Mo", "16f", 0.0927, 0.0678, 0.364], ["O", "16f", 0.0309, 0.3977, 0.2755], ["O", "16f", 0.061, 0.3621, 0.7875], ["O", "16f", 0.0817, 0.428, 0.5607], ["O", "16f", 0.1802, 0.4654, 0.9791]], "relaxed_in": "r²SCAN", "starting_structure": "a calculated one from the Materials Project"}, "values": {"band_gap_eV": 5.32, "gap_type": "direct", "valence_top_at": "Γ", "conduction_bottom_at": "Γ", "least_direct_gap_eV": 5.32}, "ground_state": {"method": "r²SCAN", "program": "our DFT code", "energy_above_hull_meV_per_atom": 0, "band_gap_eV": 4.24, "magnetic_order_without_4f_moments": "none"}, "notes_on_the_results": {"on_the_method": {"known_error": "In our tests on 35 oxides of early transition metals to which it gave over 4 eV, HSE06's gap was always wider than the measured one, mostly an edge of absorption, by 1.0 eV on average."}}, "run_times": {"this_property": ["Our DFT code, HSE06 single point with band energies (52 atoms, 2×2×2 k-mesh, bands at 1 k-point): 4.3 min on 16 vCPUs (AMD EPYC)."]}}